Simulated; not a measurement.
{"material": "amorphous B₀.₉Be₀.₁O₁.₄₅ on GaN", "family": "amorphous insulators on GaN and silicon carbide", "design": {"channel": "GaN", "host": "B", "guest": "Be", "share": 0.1, "nitrogen": 0}, "what": "one periodic stack of amorphous B₀.₉Be₀.₁O₁.₄₅ and GaN(0001), with two interfaces", "formula": "Be6Ga120B52H18N120O93", "method": "Quenched from the melt with the learned potential PET-MAD, and partly relaxed in r²SCAN with the channel's inner planes held. The barriers use this stack's line-up, HSE06 edges for the channel, and dielectric-dependent PBE0 edges for the vibrating glass. The channel is two mirrored halves, whose backs are capped with hydrogen and face each other across a gap.", "check_against_measurements": {"summary": "Barriers for holes were compared with 18 photoemission values from three groups, mostly of simple oxides on GaN. A change of insulator within one group's values was 0.63 eV off, against 1.03 eV for predicting no change, but among the metal oxides alone it was hardly better than predicting no change. Barriers for electrons failed the same check (1.6 eV off, no better than no change), and oxynitrides, the interface's own dipole and the other properties are unchecked.", "properties": {"barrier for holes": {"bar": "missed, with an error in a change of 0.63 eV, where 0.5 was allowed and predicting no change gives 1.03", "least_change_taken_as_resolved": "0.65 eV"}}, "failed": {"barrier for electrons": "an error in a change of 1.63 eV, against a bar of 0.50 and 1.60 for predicting no change"}}, "known_limit": "Against 12 measured cases on GaN and SiC, ten of this method's conduction edges were within about 0.8 eV, as often high as low. MgO's was about 3 eV too low, and that of an oxide of Al and Ti 1.5 eV too high. So a change in the barrier for electrons between insulators was no better than predicting none.", "caveats": ["By our own rule, a cell is partly crystallised if its cations' strongest Bragg peak is over half a perfect crystal's. Glassy ones have 0.15 to 0.4 of it, and some lie between.", "The hybrid's gaps of these glasses can miss those of real films by about 2 eV either way. Silica's is 9.9 eV against a measured 8.9 (Afanas'ev and Stesmans, 2000), and MgO's barriers on GaN are 2.3 eV for holes and 0.1 for electrons, against a measured 1.2 and 2.8 (Supardan and colleagues, 2019)."], "quench_ps": 14.1, "partly_crystallised": false, "strongest_bragg_peak_of_the_cations": 0.123, "barriers_ev": {"electrons": 5.707, "holes": 1.156}, "r2scan_gap_at_one_k_point_ev": 0.107, "largest_force_left_ev_angstrom": 0.098, "structure_from_learned_potential": {"lattice_angstrom": [[9.567, 5.524, 0.0], [-9.567, 5.524, 0.0], [0.0, 0.0, 49.126]], "sites_fractional": [["Ga", 0.9939, 0.5052, 0.5721], ["Ga", 0.1697, 0.8328, 0.572], ["Ga", 0.9958, 0.9999, 0.5705], ["Ga", 0.1607, 0.3325, 0.5731], ["Ga", 0.3328, 0.6655, 0.5707], ["Ga", 0.3297, 0.1726, 0.5699], ["Ga", 0.4985, 0.4938, 0.5711], ["Ga", 0.6652, 0.8354, 0.57], ["Ga", 0.5098, 0.0101, 0.572], ["Ga", 0.6576, 0.3175, 0.57], ["Ga", 0.8275, 0.6644, 0.572], ["Ga", 0.8417, 0.1735, 0.5695], ["N", 0.1651, 0.6672, 0.5584], ["N", 0.335, 0.0035, 0.5601], ["N", 0.1607, 0.1666, 0.5575], ["N", 0.3326, 0.4968, 0.5595], ["N", 0.4968, 0.836, 0.5584], ["N", 0.5005, 0.3317, 0.5569], ["N", 0.663, 0.6656, 0.5586], ["N", 0.8313, 0.0003, 0.5574], ["N", 0.6732, 0.1638, 0.5557], ["N", 0.8214, 0.4935, 0.5586], ["N", 0.9992, 0.83, 0.56], ["N", 0.0039, 0.3451, 0.5574], ["Ga", 0.166, 0.6663, 0.5185], ["Ga", 0.334, 0.0005, 0.519], ["Ga", 0.1656, 0.1672, 0.5183], ["Ga", 0.3326, 0.4987, 0.519], ["Ga", 0.4996, 0.8342, 0.5185], ["Ga", 0.5006, 0.3335, 0.5177], ["Ga", 0.6662, 0.6662, 0.5185], ["Ga", 0.833, 0.0004, 0.518], ["Ga", 0.6676, 0.1661, 0.5172], ["Ga", 0.8317, 0.4985, 0.5186], ["Ga", 0.9999, 0.8328, 0.5189], ["Ga", 0.0011, 0.3355, 0.5183], ["N", 0.0, 0.5, 0.5052], ["N", 0.1667, 0.8333, 0.5052], ["N", 0.0, 0.0, 0.5052], ["N", 0.1667, 0.3333, 0.5052], ["N", 0.3333, 0.6667, 0.5052], ["N", 0.3333, 0.1667, 0.5052], ["N", 0.5, 0.5, 0.5052], ["N", 0.6667, 0.8333, 0.5052], ["N", 0.5, 0.0, 0.5052], ["N", 0.6667, 0.3333, 0.5052], ["N", 0.8333, 0.6667, 0.5052], ["N", 0.8333, 0.1667, 0.5052], ["Ga", 0.0, 0.5, 0.4654], ["Ga", 0.1667, 0.8333, 0.4654], ["Ga", 0.0, 0.0, 0.4654], ["Ga", 0.1667, 0.3333, 0.4654], ["Ga", 0.3333, 0.6667, 0.4654], ["Ga", 0.3333, 0.1667, 0.4654], ["Ga", 0.5, 0.5, 0.4654], ["Ga", 0.6667, 0.8333, 0.4654], ["Ga", 0.5, 0.0, 0.4654], ["Ga", 0.6667, 0.3333, 0.4654], ["Ga", 0.8333, 0.6667, 0.4654], ["Ga", 0.8333, 0.1667, 0.4654], ["N", 0.1667, 0.6667, 0.4524], ["N", 0.3333, 1.0, 0.4524], ["N", 0.1667, 0.1667, 0.4524], ["N", 0.3333, 0.5, 0.4524], ["N", 0.5, 0.8333, 0.4524], ["N", 0.5, 0.3333, 0.4524], ["N", 0.6667, 0.6667, 0.4524], ["N", 0.8333, 1.0, 0.4524], ["N", 0.6667, 0.1667, 0.4524], ["N", 0.8333, 0.5, 0.4524], ["N", 0.0, 0.8333, 0.4524], ["N", 1.0, 0.3333, 0.4524], ["Ga", 0.1667, 0.6667, 0.4125], ["Ga", 0.3333, 1.0, 0.4125], ["Ga", 0.1667, 0.1667, 0.4125], ["Ga", 0.3333, 0.5, 0.4125], ["Ga", 0.5, 0.8333, 0.4125], ["Ga", 0.5, 0.3333, 0.4125], ["Ga", 0.6667, 0.6667, 0.4125], ["Ga", 0.8333, 1.0, 0.4125], ["Ga", 0.6667, 0.1667, 0.4125], ["Ga", 0.8333, 0.5, 0.4125], ["Ga", 0.0, 0.8333, 0.4125], ["Ga", 1.0, 0.3333, 0.4125], ["N", 0.0, 0.5, 0.3995], ["N", 0.1667, 0.8333, 0.3995], ["N", 0.0, 0.0, 0.3995], ["N", 0.1667, 0.3333, 0.3995], ["N", 0.3333, 0.6667, 0.3995], ["N", 0.3333, 0.1667, 0.3995], ["N", 0.5, 0.5, 0.3995], ["N", 0.6667, 0.8333, 0.3995], ["N", 0.5, 0.0, 0.3995], ["N", 0.6667, 0.3333, 0.3995], ["N", 0.8333, 0.6667, 0.3995], ["N", 0.8333, 0.1667, 0.3995], ["Ga", 0.0, 0.5, 0.3597], ["Ga", 0.1667, 0.8333, 0.3597], ["Ga", 0.0, 0.0, 0.3597], ["Ga", 0.1667, 0.3333, 0.3597], ["Ga", 0.3333, 0.6667, 0.3597], ["Ga", 0.3333, 0.1667, 0.3597], ["Ga", 0.5, 0.5, 0.3597], ["Ga", 0.6667, 0.8333, 0.3597], ["Ga", 0.5, 0.0, 0.3597], ["Ga", 0.6667, 0.3333, 0.3597], ["Ga", 0.8333, 0.6667, 0.3597], ["Ga", 0.8333, 0.1667, 0.3597], ["N", 0.1667, 0.6667, 0.3466], ["N", 0.3333, 1.0, 0.3466], ["N", 0.1667, 0.1667, 0.3466], ["N", 0.3333, 0.5, 0.3466], ["N", 0.5, 0.8333, 0.3466], ["N", 0.5, 0.3333, 0.3466], ["N", 0.6667, 0.6667, 0.3466], ["N", 0.8333, 1.0, 0.3466], ["N", 0.6667, 0.1667, 0.3466], ["N", 0.8333, 0.5, 0.3466], ["N", 0.0, 0.8333, 0.3466], ["N", 1.0, 0.3333, 0.3466], ["H", 0.3333, 1.0, 0.3259], ["H", 0.1667, 0.1667, 0.3259], ["H", 0.3333, 0.5, 0.3259], ["H", 0.5, 0.8333, 0.3259], ["H", 0.6667, 0.6667, 0.3259], ["H", 0.6667, 0.1667, 0.3259], ["H", 0.8333, 0.5, 0.3259], ["H", 0.0, 0.8333, 0.3259], ["H", 1.0, 0.3333, 0.3259], ["Ga", 0.9929, 0.4963, 0.0015], ["Ga", 0.165, 0.8284, 0.9998], ["Ga", 0.0077, 0.0001, 0.0004], ["Ga", 0.1643, 0.3342, 0.002], ["Ga", 0.3239, 0.6602, 0.0031], ["Ga", 0.3283, 0.1643, 0.0023], ["Ga", 0.4996, 0.4998, 0.0072], ["Ga", 0.6638, 0.8304, 0.9998], ["Ga", 0.4971, 0.9973, 0.9984], ["Ga", 0.6561, 0.3275, 0.9999], ["Ga", 0.8353, 0.6671, 0.9989], ["Ga", 0.8298, 0.1618, 0.0014], ["N", 0.158, 0.6601, 0.0146], ["N", 0.332, 0.9984, 0.0126], ["N", 0.1665, 0.1709, 0.0144], ["N", 0.3333, 0.5001, 0.0145], ["N", 0.4948, 0.8291, 0.0122], ["N", 0.4941, 0.331, 0.0147], ["N", 0.668, 0.6656, 0.0132], ["N", 0.835, 0.997, 0.0119], ["N", 0.6631, 0.1639, 0.0127], ["N", 0.8246, 0.495, 0.0123], ["N", 0.001, 0.8309, 0.0133], ["N", 0.9961, 0.3308, 0.0139], ["Ga", 0.1647, 0.6661, 0.0538], ["Ga", 0.3334, 0.9991, 0.0527], ["Ga", 0.1665, 0.167, 0.0537], ["Ga", 0.3322, 0.4999, 0.0545], ["Ga", 0.4999, 0.8338, 0.0527], ["Ga", 0.4996, 0.3317, 0.0544], ["Ga", 0.6692, 0.6683, 0.0536], ["Ga", 0.8344, 0.0, 0.0526], ["Ga", 0.666, 0.1663, 0.0527], ["Ga", 0.832, 0.4995, 0.0525], ["Ga", 0.0006, 0.833, 0.0528], ["Ga", 0.9993, 0.3332, 0.0535], ["N", 0.0, 0.5, 0.0659], ["N", 0.1667, 0.8333, 0.0659], ["N", 0.0, 0.0, 0.0659], ["N", 0.1667, 0.3333, 0.0659], ["N", 0.3333, 0.6667, 0.0659], ["N", 0.3333, 0.1667, 0.0659], ["N", 0.5, 0.5, 0.0659], ["N", 0.6667, 0.8333, 0.0659], ["N", 0.5, 0.0, 0.0659], ["N", 0.6667, 0.3333, 0.0659], ["N", 0.8333, 0.6667, 0.0659], ["N", 0.8333, 0.1667, 0.0659], ["Ga", 0.0, 0.5, 0.1057], ["Ga", 0.1667, 0.8333, 0.1057], ["Ga", 0.0, 0.0, 0.1057], ["Ga", 0.1667, 0.3333, 0.1057], ["Ga", 0.3333, 0.6667, 0.1057], ["Ga", 0.3333, 0.1667, 0.1057], ["Ga", 0.5, 0.5, 0.1057], ["Ga", 0.6667, 0.8333, 0.1057], ["Ga", 0.5, 0.0, 0.1057], ["Ga", 0.6667, 0.3333, 0.1057], ["Ga", 0.8333, 0.6667, 0.1057], ["Ga", 0.8333, 0.1667, 0.1057], ["N", 0.1667, 0.6667, 0.1188], ["N", 0.3333, 1.0, 0.1188], ["N", 0.1667, 0.1667, 0.1188], ["N", 0.3333, 0.5, 0.1188], ["N", 0.5, 0.8333, 0.1188], ["N", 0.5, 0.3333, 0.1188], ["N", 0.6667, 0.6667, 0.1188], ["N", 0.8333, 1.0, 0.1188], ["N", 0.6667, 0.1667, 0.1188], ["N", 0.8333, 0.5, 0.1188], ["N", 0.0, 0.8333, 0.1188], ["N", 1.0, 0.3333, 0.1188], ["Ga", 0.1667, 0.6667, 0.1586], ["Ga", 0.3333, 1.0, 0.1586], ["Ga", 0.1667, 0.1667, 0.1586], ["Ga", 0.3333, 0.5, 0.1586], ["Ga", 0.5, 0.8333, 0.1586], ["Ga", 0.5, 0.3333, 0.1586], ["Ga", 0.6667, 0.6667, 0.1586], ["Ga", 0.8333, 1.0, 0.1586], ["Ga", 0.6667, 0.1667, 0.1586], ["Ga", 0.8333, 0.5, 0.1586], ["Ga", 0.0, 0.8333, 0.1586], ["Ga", 1.0, 0.3333, 0.1586], ["N", 0.0, 0.5, 0.1716], ["N", 0.1667, 0.8333, 0.1716], ["N", 0.0, 0.0, 0.1716], ["N", 0.1667, 0.3333, 0.1716], ["N", 0.3333, 0.6667, 0.1716], ["N", 0.3333, 0.1667, 0.1716], ["N", 0.5, 0.5, 0.1716], ["N", 0.6667, 0.8333, 0.1716], ["N", 0.5, 0.0, 0.1716], ["N", 0.6667, 0.3333, 0.1716], ["N", 0.8333, 0.6667, 0.1716], ["N", 0.8333, 0.1667, 0.1716], ["Ga", 0.0, 0.5, 0.2115], ["Ga", 0.1667, 0.8333, 0.2115], ["Ga", 0.0, 0.0, 0.2115], ["Ga", 0.1667, 0.3333, 0.2115], ["Ga", 0.3333, 0.6667, 0.2115], ["Ga", 0.3333, 0.1667, 0.2115], ["Ga", 0.5, 0.5, 0.2115], ["Ga", 0.6667, 0.8333, 0.2115], ["Ga", 0.5, 0.0, 0.2115], ["Ga", 0.6667, 0.3333, 0.2115], ["Ga", 0.8333, 0.6667, 0.2115], ["Ga", 0.8333, 0.1667, 0.2115], ["N", 0.1667, 0.6667, 0.2245], ["N", 0.3333, 1.0, 0.2245], ["N", 0.1667, 0.1667, 0.2245], ["N", 0.3333, 0.5, 0.2245], ["N", 0.5, 0.8333, 0.2245], ["N", 0.5, 0.3333, 0.2245], ["N", 0.6667, 0.6667, 0.2245], ["N", 0.8333, 1.0, 0.2245], ["N", 0.6667, 0.1667, 0.2245], ["N", 0.8333, 0.5, 0.2245], ["N", 0.0, 0.8333, 0.2245], ["N", 1.0, 0.3333, 0.2245], ["H", 0.3333, 1.0, 0.2453], ["H", 0.1667, 0.1667, 0.2453], ["H", 0.3333, 0.5, 0.2453], ["H", 0.5, 0.8333, 0.2453], ["H", 0.6667, 0.6667, 0.2453], ["H", 0.6667, 0.1667, 0.2453], ["H", 0.8333, 0.5, 0.2453], ["H", 0.0, 0.8333, 0.2453], ["H", 1.0, 0.3333, 0.2453], ["B", 0.5973, 0.0433, 0.8931], ["O", 0.6333, 0.008, 0.8697], ["O", 0.6263, 0.9862, 0.7487], ["B", 0.4118, 0.2253, 0.7507], ["B", 0.1707, 0.7407, 0.7907], ["O", 0.4566, 0.296, 0.6454], ["B", 0.6379, 0.5692, 0.7312], ["B", 0.788, 0.7151, 0.6924], ["O", 0.2464, 0.7238, 0.7085], ["B", 0.0154, 0.1306, 0.6609], ["O", 0.5712, 0.6355, 0.6506], ["B", 0.2815, 0.7467, 0.9538], ["O", 0.0928, 0.0746, 0.6496], ["O", 0.1841, 0.8689, 0.7848], ["B", 0.6618, 0.4042, 0.7591], ["B", 0.269, 0.7263, 0.6225], ["O", 0.6873, 0.1948, 0.6438], ["O", 0.3376, 0.0767, 0.8891], ["B", 0.8471, 0.5491, 0.6163], ["O", 0.6866, 0.8831, 0.8386], ["O", 0.2194, 0.6889, 0.648], ["O", 0.7609, 0.8045, 0.8014], ["O", 0.1811, 0.2619, 0.793], ["B", 0.7134, 0.8863, 0.8115], ["O", 0.0734, 0.0198, 0.7825], ["B", 0.733, 0.99, 0.7682], ["O", 0.2579, 0.6135, 0.9651], ["O", 0.4686, 0.1589, 0.6804], ["B", 0.5043, 0.9349, 0.9387], ["B", 0.0639, 0.4961, 0.7788], ["B", 0.8001, 0.5977, 0.87], ["O", 0.5775, 0.1564, 0.8947], ["O", 0.5172, 0.8275, 0.7115], ["O", 0.2913, 0.1706, 0.7641], ["B", 0.2059, 0.0291, 0.899], ["B", 0.4629, 0.1629, 0.9014], ["O", 0.1874, 0.0806, 0.9232], ["Be", 0.8716, 0.5363, 0.6834], ["B", 0.1985, 0.0865, 0.9501], ["O", 0.352, 0.0394, 0.6421], ["O", 0.9737, 0.5835, 0.6053], ["Be", 0.9603, 0.9685, 0.7573], ["B", 0.2554, 0.9511, 0.6249], ["Be", 0.6325, 0.6048, 0.6254], ["B", 0.1863, 0.585, 0.8241], ["B", 0.9507, 0.5254, 0.8428], ["O", 0.505, 0.6068, 0.9451], ["O", 0.8766, 0.6824, 0.9633], ["O", 0.0826, 0.5552, 0.8457], ["O", 0.5185, 0.7484, 0.7573], ["O", 0.8748, 0.5337, 0.8646], ["O", 0.5753, 0.1923, 0.6011], ["O", 0.6945, 0.4845, 0.7357], ["B", 0.2332, 0.5888, 0.6634], ["O", 0.3492, 0.5305, 0.7748], ["O", 0.5223, 0.5382, 0.7463], ["O", 0.5131, 0.4659, 0.6097], ["O", 0.0911, 0.8072, 0.7158], ["B", 0.5512, 0.551, 0.8742], ["B", 0.4769, 0.2466, 0.9495], ["O", 0.6908, 0.972, 0.7946], ["B", 0.6296, 0.1377, 0.6194], ["B", 0.8283, 0.7316, 0.8063], ["B", 0.9059, 0.3236, 0.9592], ["O", 0.6994, 0.6828, 0.7147], ["O", 0.3273, 0.2282, 0.6048], ["O", 0.5409, 0.8366, 0.6473], ["B", 0.7683, 0.3373, 0.6483], ["O", 0.1272, 0.4742, 0.8016], ["B", 0.0611, 0.8753, 0.7842], ["O", 0.2699, 0.8465, 0.6108], ["O", 0.6799, 0.8206, 0.9638], ["O", 0.8421, 0.3927, 0.6713], ["O", 0.2977, 0.5661, 0.8354], ["Be", 0.0004, 0.428, 0.6899], ["B", 0.0285, 0.855, 0.7316], ["B", 0.6434, 0.7156, 0.9457], ["O", 0.085, 0.627, 0.7739], ["O", 0.1874, 0.3701, 0.9655], ["O", 0.3784, 0.6431, 0.6728], ["O", 0.5923, 0.3095, 0.9647], ["O", 0.9589, 0.3323, 0.7149], ["O", 0.0954, 0.9313, 0.8849], ["B", 0.5028, 0.7018, 0.656], ["O", 0.479, 0.5289, 0.8986], ["B", 0.9856, 0.2417, 0.6195], ["B", 0.5454, 0.8415, 0.7373], ["O", 0.8813, 0.4741, 0.8184], ["Be", 0.23, 0.4161, 0.7908], ["B", 0.8635, 0.7223, 0.9378], ["O", 0.2855, 0.4968, 0.9253], ["B", 0.0688, 0.0189, 0.6243], ["O", 0.5063, 0.587, 0.8521], ["O", 0.8711, 0.7399, 0.8756], ["O", 0.3855, 0.8041, 0.9355], ["B", 0.5985, 0.8816, 0.6223], ["B", 0.4311, 0.3276, 0.6195], ["B", 0.1872, 0.1592, 0.7809], ["O", 0.973, 0.8193, 0.7574], ["O", 0.1344, 0.4716, 0.6727], ["O", 0.967, 0.2012, 0.6468], ["O", 0.7623, 0.4269, 0.6293], ["O", 0.0139, 0.9711, 0.7238], ["O", 0.5911, 0.9982, 0.6113], ["O", 0.4627, 0.7736, 0.8595], ["O", 0.8626, 0.8567, 0.686], ["O", 0.0037, 0.5769, 0.7003], ["O", 0.9691, 0.794, 0.806], ["B", 0.7973, 0.5023, 0.803], ["B", 0.9773, 0.8127, 0.8931], ["O", 0.7493, 0.5908, 0.8114], ["O", 0.7396, 0.7115, 0.9293], ["B", 0.4174, 0.6412, 0.8483], ["O", 0.4713, 0.25, 0.9223], ["O", 0.0923, 0.0186, 0.9673], ["O", 0.7724, 0.2253, 0.7468], ["O", 0.1175, 0.3179, 0.6093], ["O", 0.3385, 0.172, 0.9631], ["O", 0.9603, 0.4547, 0.9627], ["B", 0.4577, 0.6021, 0.7591], ["O", 0.7617, 0.4401, 0.7784], ["Be", 0.379, 0.7375, 0.6983], ["O", 0.1368, 0.9462, 0.6164], ["O", 0.9937, 0.385, 0.7624], ["O", 0.2193, 0.8098, 0.9654], ["B", 0.4265, 0.5459, 0.9214], ["O", 0.787, 0.6342, 0.6111], ["O", 0.5356, 0.2901, 0.7647], ["O", 0.5638, 0.1145, 0.7189], ["O", 0.4074, 0.2024, 0.7232], ["O", 0.8506, 0.1934, 0.9626], ["O", 0.9741, 0.0158, 0.6071], ["O", 0.5932, 0.9774, 0.9171], ["O", 0.8435, 0.9997, 0.757], ["O", 0.232, 0.7215, 0.8128], ["O", 0.3198, 0.6597, 0.608], ["B", 0.1161, 0.6992, 0.7084], ["B", 0.4822, 0.1626, 0.7075], ["B", 0.9533, 0.9768, 0.6986], ["B", 0.6586, 0.1182, 0.7361], ["B", 0.9137, 0.3201, 0.7397], ["O", 0.6472, 0.8129, 0.6074], ["O", 0.9729, 0.7716, 0.9201], ["O", 0.9887, 0.1035, 0.6883], ["O", 0.8044, 0.6212, 0.6787], ["B", 0.2432, 0.4897, 0.9514], ["O", 0.6587, 0.5235, 0.8738], ["B", 0.5913, 0.8869, 0.8554], ["O", 0.5296, 0.0095, 0.962], ["O", 0.8647, 0.2127, 0.6059], ["B", 0.4212, 0.1675, 0.6556]]}, "structure_after_r2scan": {"lattice_angstrom": [[9.567, 5.524, 0.0], [-9.567, 5.524, 0.0], [0.0, 0.0, 49.126]], "sites_fractional": [["Ga", 0.9964, 0.5048, 0.5718], ["Ga", 0.1704, 0.8318, 0.5732], ["Ga", 0.998, 0.0003, 0.5706], ["Ga", 0.1614, 0.3319, 0.5726], ["Ga", 0.3345, 0.6654, 0.5704], ["Ga", 0.3324, 0.1726, 0.5704], ["Ga", 0.4998, 0.4924, 0.5724], ["Ga", 0.6683, 0.8383, 0.5695], ["Ga", 0.5093, 0.005, 0.5715], ["Ga", 0.6596, 0.3201, 0.5697], ["Ga", 0.8297, 0.6624, 0.573], ["Ga", 0.8415, 0.173, 0.5697], ["N", 0.1674, 0.668, 0.5583], ["N", 0.3363, 0.0025, 0.5604], ["N", 0.1636, 0.1669, 0.5574], ["N", 0.3349, 0.4965, 0.5596], ["N", 0.4983, 0.8345, 0.5576], ["N", 0.5011, 0.3327, 0.5568], ["N", 0.6647, 0.6655, 0.5595], ["N", 0.8351, 0.0024, 0.5568], ["N", 0.6717, 0.1626, 0.5561], ["N", 0.8238, 0.4941, 0.5583], ["N", 0.0004, 0.8293, 0.5603], ["N", 0.004, 0.3442, 0.557], ["Ga", 0.1663, 0.6667, 0.5187], ["Ga", 0.3339, 0.0004, 0.5193], ["Ga", 0.166, 0.1673, 0.5184], ["Ga", 0.3332, 0.4985, 0.5193], ["Ga", 0.4996, 0.834, 0.5183], ["Ga", 0.5004, 0.3337, 0.5179], ["Ga", 0.6663, 0.6658, 0.5191], ["Ga", 0.8338, 0.001, 0.5179], ["Ga", 0.6675, 0.1659, 0.5175], ["Ga", 0.8319, 0.4989, 0.5187], ["Ga", 0.0001, 0.8325, 0.5193], ["Ga", 0.001, 0.3354, 0.5183], ["N", 0.0, 0.5, 0.5052], ["N", 0.1667, 0.8333, 0.5052], ["N", 0.0, 0.0, 0.5052], ["N", 0.1667, 0.3333, 0.5052], ["N", 0.3333, 0.6667, 0.5052], ["N", 0.3333, 0.1667, 0.5052], ["N", 0.5, 0.5, 0.5052], ["N", 0.6667, 0.8333, 0.5052], ["N", 0.5, 0.0, 0.5052], ["N", 0.6667, 0.3333, 0.5052], ["N", 0.8333, 0.6667, 0.5052], ["N", 0.8333, 0.1667, 0.5052], ["Ga", 0.0, 0.5, 0.4654], ["Ga", 0.1667, 0.8333, 0.4654], ["Ga", 0.0, 0.0, 0.4654], ["Ga", 0.1667, 0.3333, 0.4654], ["Ga", 0.3333, 0.6667, 0.4654], ["Ga", 0.3333, 0.1667, 0.4654], ["Ga", 0.5, 0.5, 0.4654], ["Ga", 0.6667, 0.8333, 0.4654], ["Ga", 0.5, 0.0, 0.4654], ["Ga", 0.6667, 0.3333, 0.4654], ["Ga", 0.8333, 0.6667, 0.4654], ["Ga", 0.8333, 0.1667, 0.4654], ["N", 0.1667, 0.6667, 0.4524], ["N", 0.3333, 1.0, 0.4524], ["N", 0.1667, 0.1667, 0.4524], ["N", 0.3333, 0.5, 0.4524], ["N", 0.5, 0.8333, 0.4524], ["N", 0.5, 0.3333, 0.4524], ["N", 0.6667, 0.6667, 0.4524], ["N", 0.8333, 1.0, 0.4524], ["N", 0.6667, 0.1667, 0.4524], ["N", 0.8333, 0.5, 0.4524], ["N", 0.0, 0.8333, 0.4524], ["N", 1.0, 0.3333, 0.4524], ["Ga", 0.1667, 0.6667, 0.4125], ["Ga", 0.3333, 1.0, 0.4125], ["Ga", 0.1667, 0.1667, 0.4125], ["Ga", 0.3333, 0.5, 0.4125], ["Ga", 0.5, 0.8333, 0.4125], ["Ga", 0.5, 0.3333, 0.4125], ["Ga", 0.6667, 0.6667, 0.4125], ["Ga", 0.8333, 1.0, 0.4125], ["Ga", 0.6667, 0.1667, 0.4125], ["Ga", 0.8333, 0.5, 0.4125], ["Ga", 0.0, 0.8333, 0.4125], ["Ga", 1.0, 0.3333, 0.4125], ["N", 0.0, 0.5, 0.3995], ["N", 0.1667, 0.8333, 0.3995], ["N", 0.0, 0.0, 0.3995], ["N", 0.1667, 0.3333, 0.3995], ["N", 0.3333, 0.6667, 0.3995], ["N", 0.3333, 0.1667, 0.3995], ["N", 0.5, 0.5, 0.3995], ["N", 0.6667, 0.8333, 0.3995], ["N", 0.5, 0.0, 0.3995], ["N", 0.6667, 0.3333, 0.3995], ["N", 0.8333, 0.6667, 0.3995], ["N", 0.8333, 0.1667, 0.3995], ["Ga", 0.0, 0.5, 0.3597], ["Ga", 0.1667, 0.8333, 0.3597], ["Ga", 0.0, 0.0, 0.3597], ["Ga", 0.1667, 0.3333, 0.3597], ["Ga", 0.3333, 0.6667, 0.3597], ["Ga", 0.3333, 0.1667, 0.3597], ["Ga", 0.5, 0.5, 0.3597], ["Ga", 0.6667, 0.8333, 0.3597], ["Ga", 0.5, 0.0, 0.3597], ["Ga", 0.6667, 0.3333, 0.3597], ["Ga", 0.8333, 0.6667, 0.3597], ["Ga", 0.8333, 0.1667, 0.3597], ["N", 0.1667, 0.6667, 0.3466], ["N", 0.3333, 1.0, 0.3466], ["N", 0.1667, 0.1667, 0.3466], ["N", 0.3333, 0.5, 0.3466], ["N", 0.5, 0.8333, 0.3466], ["N", 0.5, 0.3333, 0.3466], ["N", 0.6667, 0.6667, 0.3466], ["N", 0.8333, 1.0, 0.3466], ["N", 0.6667, 0.1667, 0.3466], ["N", 0.8333, 0.5, 0.3466], ["N", 0.0, 0.8333, 0.3466], ["N", 1.0, 0.3333, 0.3466], ["H", 0.3333, 1.0, 0.3259], ["H", 0.1667, 0.1667, 0.3259], ["H", 0.3333, 0.5, 0.3259], ["H", 0.5, 0.8333, 0.3259], ["H", 0.6667, 0.6667, 0.3259], ["H", 0.6667, 0.1667, 0.3259], ["H", 0.8333, 0.5, 0.3259], ["H", 0.0, 0.8333, 0.3259], ["H", 1.0, 0.3333, 0.3259], ["Ga", 0.9958, 0.4985, 0.0007], ["Ga", 0.1673, 0.83, 0.9984], ["Ga", 0.0102, 0.0024, 0.9993], ["Ga", 0.1673, 0.3363, 0.001], ["Ga", 0.3269, 0.6623, 0.0024], ["Ga", 0.3303, 0.1665, 0.0019], ["Ga", 0.5021, 0.5009, 0.0059], ["Ga", 0.6698, 0.8335, 0.9989], ["Ga", 0.4999, 0.9991, 0.9972], ["Ga", 0.6589, 0.3311, 0.9997], ["Ga", 0.8403, 0.6697, 0.9978], ["Ga", 0.8323, 0.1641, 0.0008], ["N", 0.1608, 0.6619, 0.014], ["N", 0.3347, 0.0002, 0.0121], ["N", 0.1683, 0.173, 0.0142], ["N", 0.3359, 0.5021, 0.0142], ["N", 0.4993, 0.8309, 0.0115], ["N", 0.4959, 0.3324, 0.0148], ["N", 0.6714, 0.6667, 0.0125], ["N", 0.8386, 0.0007, 0.012], ["N", 0.6655, 0.1662, 0.0122], ["N", 0.8283, 0.4974, 0.0121], ["N", 0.0044, 0.8342, 0.0129], ["N", 0.9991, 0.3331, 0.0135], ["Ga", 0.1648, 0.6663, 0.0533], ["Ga", 0.3336, 0.9992, 0.0522], ["Ga", 0.1665, 0.1672, 0.0534], ["Ga", 0.3326, 0.5, 0.0541], ["Ga", 0.5006, 0.8341, 0.0522], ["Ga", 0.4996, 0.3321, 0.0542], ["Ga", 0.6694, 0.6683, 0.053], ["Ga", 0.8351, 0.0006, 0.0524], ["Ga", 0.6661, 0.1665, 0.0523], ["Ga", 0.8324, 0.4999, 0.0523], ["Ga", 0.0011, 0.8336, 0.0524], ["Ga", 0.9997, 0.3335, 0.0531], ["N", 0.0, 0.5, 0.0659], ["N", 0.1667, 0.8333, 0.0659], ["N", 0.0, 0.0, 0.0659], ["N", 0.1667, 0.3333, 0.0659], ["N", 0.3333, 0.6667, 0.0659], ["N", 0.3333, 0.1667, 0.0659], ["N", 0.5, 0.5, 0.0659], ["N", 0.6667, 0.8333, 0.0659], ["N", 0.5, 0.0, 0.0659], ["N", 0.6667, 0.3333, 0.0659], ["N", 0.8333, 0.6667, 0.0659], ["N", 0.8333, 0.1667, 0.0659], ["Ga", 0.0, 0.5, 0.1057], ["Ga", 0.1667, 0.8333, 0.1057], ["Ga", 0.0, 0.0, 0.1057], ["Ga", 0.1667, 0.3333, 0.1057], ["Ga", 0.3333, 0.6667, 0.1057], ["Ga", 0.3333, 0.1667, 0.1057], ["Ga", 0.5, 0.5, 0.1057], ["Ga", 0.6667, 0.8333, 0.1057], ["Ga", 0.5, 0.0, 0.1057], ["Ga", 0.6667, 0.3333, 0.1057], ["Ga", 0.8333, 0.6667, 0.1057], ["Ga", 0.8333, 0.1667, 0.1057], ["N", 0.1667, 0.6667, 0.1188], ["N", 0.3333, 1.0, 0.1188], ["N", 0.1667, 0.1667, 0.1188], ["N", 0.3333, 0.5, 0.1188], ["N", 0.5, 0.8333, 0.1188], ["N", 0.5, 0.3333, 0.1188], ["N", 0.6667, 0.6667, 0.1188], ["N", 0.8333, 1.0, 0.1188], ["N", 0.6667, 0.1667, 0.1188], ["N", 0.8333, 0.5, 0.1188], ["N", 0.0, 0.8333, 0.1188], ["N", 1.0, 0.3333, 0.1188], ["Ga", 0.1667, 0.6667, 0.1586], ["Ga", 0.3333, 1.0, 0.1586], ["Ga", 0.1667, 0.1667, 0.1586], ["Ga", 0.3333, 0.5, 0.1586], ["Ga", 0.5, 0.8333, 0.1586], ["Ga", 0.5, 0.3333, 0.1586], ["Ga", 0.6667, 0.6667, 0.1586], ["Ga", 0.8333, 1.0, 0.1586], ["Ga", 0.6667, 0.1667, 0.1586], ["Ga", 0.8333, 0.5, 0.1586], ["Ga", 0.0, 0.8333, 0.1586], ["Ga", 1.0, 0.3333, 0.1586], ["N", 0.0, 0.5, 0.1716], ["N", 0.1667, 0.8333, 0.1716], ["N", 0.0, 0.0, 0.1716], ["N", 0.1667, 0.3333, 0.1716], ["N", 0.3333, 0.6667, 0.1716], ["N", 0.3333, 0.1667, 0.1716], ["N", 0.5, 0.5, 0.1716], ["N", 0.6667, 0.8333, 0.1716], ["N", 0.5, 0.0, 0.1716], ["N", 0.6667, 0.3333, 0.1716], ["N", 0.8333, 0.6667, 0.1716], ["N", 0.8333, 0.1667, 0.1716], ["Ga", 0.0, 0.5, 0.2115], ["Ga", 0.1667, 0.8333, 0.2115], ["Ga", 0.0, 0.0, 0.2115], ["Ga", 0.1667, 0.3333, 0.2115], ["Ga", 0.3333, 0.6667, 0.2115], ["Ga", 0.3333, 0.1667, 0.2115], ["Ga", 0.5, 0.5, 0.2115], ["Ga", 0.6667, 0.8333, 0.2115], ["Ga", 0.5, 0.0, 0.2115], ["Ga", 0.6667, 0.3333, 0.2115], ["Ga", 0.8333, 0.6667, 0.2115], ["Ga", 0.8333, 0.1667, 0.2115], ["N", 0.1667, 0.6667, 0.2245], ["N", 0.3333, 1.0, 0.2245], ["N", 0.1667, 0.1667, 0.2245], ["N", 0.3333, 0.5, 0.2245], ["N", 0.5, 0.8333, 0.2245], ["N", 0.5, 0.3333, 0.2245], ["N", 0.6667, 0.6667, 0.2245], ["N", 0.8333, 1.0, 0.2245], ["N", 0.6667, 0.1667, 0.2245], ["N", 0.8333, 0.5, 0.2245], ["N", 0.0, 0.8333, 0.2245], ["N", 1.0, 0.3333, 0.2245], ["H", 0.3333, 1.0, 0.2453], ["H", 0.1667, 0.1667, 0.2453], ["H", 0.3333, 0.5, 0.2453], ["H", 0.5, 0.8333, 0.2453], ["H", 0.6667, 0.6667, 0.2453], ["H", 0.6667, 0.1667, 0.2453], ["H", 0.8333, 0.5, 0.2453], ["H", 0.0, 0.8333, 0.2453], ["H", 1.0, 0.3333, 0.2453], ["B", 0.6196, 0.0847, 0.8952], ["O", 0.657, 0.0733, 0.8701], ["O", 0.6744, 0.0153, 0.7467], ["B", 0.467, 0.2402, 0.7579], ["B", 0.2136, 0.772, 0.7889], ["O", 0.4564, 0.2869, 0.6471], ["B", 0.6763, 0.5919, 0.7316], ["B", 0.819, 0.7277, 0.692], ["O", 0.2613, 0.7285, 0.7078], ["B", 0.0249, 0.1428, 0.6605], ["O", 0.5906, 0.6565, 0.648], ["B", 0.2963, 0.7533, 0.9531], ["O", 0.1047, 0.0902, 0.6489], ["O", 0.237, 0.9006, 0.7799], ["B", 0.7094, 0.4372, 0.7583], ["B", 0.2791, 0.7304, 0.6228], ["O", 0.6764, 0.1959, 0.6454], ["O", 0.3695, 0.1039, 0.891], ["B", 0.8605, 0.5499, 0.6181], ["O", 0.7461, 0.9765, 0.8398], ["O", 0.2343, 0.6916, 0.6484], ["O", 0.8481, 0.8924, 0.8087], ["O", 0.2113, 0.2967, 0.7901], ["B", 0.778, 0.9596, 0.8138], ["O", 0.1437, 0.0656, 0.776], ["B", 0.7818, 0.0254, 0.7669], ["O", 0.2711, 0.6187, 0.9641], ["O", 0.4419, 0.1541, 0.686], ["B", 0.5153, 0.9444, 0.9375], ["B", 0.097, 0.5241, 0.7809], ["B", 0.8251, 0.6183, 0.8687], ["O", 0.6065, 0.1988, 0.9027], ["O", 0.5362, 0.8437, 0.7134], ["O", 0.3837, 0.24, 0.7778], ["B", 0.234, 0.0437, 0.8995], ["B", 0.4865, 0.2009, 0.9044], ["O", 0.1997, 0.09, 0.9229], ["Be", 0.8712, 0.523, 0.6893], ["B", 0.2082, 0.0975, 0.9497], ["O", 0.3516, 0.0334, 0.645], ["O", 0.9827, 0.5875, 0.6043], ["Be", 0.0134, 0.0094, 0.7553], ["B", 0.2566, 0.9493, 0.6269], ["Be", 0.6398, 0.5889, 0.6275], ["B", 0.2245, 0.624, 0.8252], ["B", 0.984, 0.5591, 0.8417], ["O", 0.5355, 0.633, 0.9445], ["O", 0.903, 0.6864, 0.9634], ["O", 0.1151, 0.5887, 0.8462], ["O", 0.5746, 0.7807, 0.7583], ["O", 0.8915, 0.5469, 0.8624], ["O", 0.5894, 0.226, 0.6024], ["O", 0.7246, 0.4984, 0.7326], ["B", 0.2591, 0.6023, 0.6647], ["O", 0.3968, 0.5679, 0.7767], ["O", 0.5718, 0.5663, 0.7495], ["O", 0.5167, 0.457, 0.611], ["O", 0.0998, 0.8069, 0.7142], ["B", 0.5884, 0.6005, 0.8732], ["B", 0.4842, 0.2737, 0.9498], ["O", 0.7396, 0.0168, 0.793], ["B", 0.6258, 0.1548, 0.62], ["B", 0.9021, 0.8061, 0.8097], ["B", 0.9154, 0.3264, 0.9586], ["O", 0.7308, 0.7027, 0.7142], ["O", 0.3287, 0.2225, 0.6055], ["O", 0.5546, 0.8567, 0.6467], ["B", 0.7604, 0.3358, 0.6536], ["O", 0.1686, 0.5093, 0.8031], ["B", 0.1207, 0.9184, 0.7816], ["O", 0.271, 0.8465, 0.6117], ["O", 0.7216, 0.8368, 0.9641], ["O", 0.8044, 0.3724, 0.6788], ["O", 0.3407, 0.6156, 0.8374], ["Be", 0.066, 0.4543, 0.6978], ["B", 0.0561, 0.8718, 0.7304], ["B", 0.6769, 0.732, 0.9455], ["O", 0.1291, 0.6553, 0.7726], ["O", 0.1936, 0.3733, 0.9645], ["O", 0.4053, 0.6637, 0.6732], ["O", 0.6011, 0.3291, 0.9647], ["O", 0.0345, 0.3578, 0.7214], ["O", 0.1334, 0.937, 0.8854], ["B", 0.5249, 0.7237, 0.6552], ["O", 0.5074, 0.5721, 0.8967], ["B", 0.9879, 0.2481, 0.6193], ["B", 0.5849, 0.8676, 0.7381], ["O", 0.9291, 0.5296, 0.8156], ["Be", 0.2708, 0.4532, 0.7912], ["B", 0.892, 0.7278, 0.9376], ["O", 0.3139, 0.505, 0.9259], ["B", 0.0765, 0.0258, 0.6244], ["O", 0.563, 0.6623, 0.8524], ["O", 0.9064, 0.7596, 0.8751], ["O", 0.3989, 0.8116, 0.9346], ["B", 0.6062, 0.9062, 0.6216], ["B", 0.433, 0.3177, 0.621], ["B", 0.247, 0.2053, 0.7817], ["O", 0.0158, 0.8525, 0.7571], ["O", 0.1648, 0.4815, 0.674], ["O", 0.9729, 0.211, 0.6466], ["O", 0.7916, 0.4362, 0.6335], ["O", 0.0444, 0.9871, 0.7209], ["O", 0.5807, 0.014, 0.6104], ["O", 0.5076, 0.8432, 0.8542], ["O", 0.8905, 0.8673, 0.6838], ["O", 0.0196, 0.5711, 0.7025], ["O", 0.0399, 0.8555, 0.8055], ["B", 0.8458, 0.5689, 0.8027], ["B", 0.0105, 0.8222, 0.8932], ["O", 0.8139, 0.665, 0.8139], ["O", 0.7692, 0.7203, 0.9292], ["B", 0.4652, 0.7059, 0.8475], ["O", 0.4774, 0.2913, 0.923], ["O", 0.1017, 0.0238, 0.9668], ["O", 0.8102, 0.2573, 0.7419], ["O", 0.1187, 0.3244, 0.6084], ["O", 0.3465, 0.1879, 0.9631], ["O", 0.9688, 0.4567, 0.962], ["B", 0.5094, 0.6348, 0.7615], ["O", 0.8002, 0.5187, 0.7775], ["Be", 0.4009, 0.752, 0.6999], ["O", 0.1408, 0.9479, 0.6174], ["O", 0.0063, 0.4066, 0.7675], ["O", 0.2344, 0.8164, 0.965], ["B", 0.4562, 0.5712, 0.9208], ["O", 0.7898, 0.6252, 0.6117], ["O", 0.6074, 0.3052, 0.764], ["O", 0.5931, 0.1325, 0.7173], ["O", 0.418, 0.183, 0.7326], ["O", 0.859, 0.1959, 0.9621], ["O", 0.9823, 0.0212, 0.6068], ["O", 0.5997, 0.9901, 0.9153], ["O", 0.8945, 0.0373, 0.7563], ["O", 0.2655, 0.7566, 0.8126], ["O", 0.3311, 0.6677, 0.6074], ["B", 0.1297, 0.7012, 0.7088], ["B", 0.4873, 0.1595, 0.7119], ["B", 0.9751, 0.9878, 0.697], ["B", 0.6941, 0.1434, 0.734], ["B", 0.9562, 0.3429, 0.7428], ["O", 0.6638, 0.8503, 0.6061], ["O", 0.0011, 0.7748, 0.9199], ["O", 0.9969, 0.1125, 0.6875], ["O", 0.8343, 0.6305, 0.6795], ["B", 0.2598, 0.4946, 0.9508], ["O", 0.6835, 0.5557, 0.8722], ["B", 0.6353, 0.9606, 0.8541], ["O", 0.5421, 0.0173, 0.9612], ["O", 0.865, 0.213, 0.6058], ["B", 0.4147, 0.1597, 0.6595]]}, "definitions": "The barrier for holes is the channel's valence edge less the insulator's, and that for electrons is the insulator's conduction edge less the channel's. By our own rule, the glass's valence edge passes over one filled level for every 20 anions, which in oxides usually puts it 0.2 to 0.7 eV under the highest, and with nitrogen can put it further. Its conduction edge passes over up to as many empty levels that are spread over fewer than ten atoms.", "run_times": ["r²SCAN and HSE06 on the channel's crystal (4 atoms): 11 s on 16 vCPUs (Intel Xeon).", "melt, quench and vibrations of the glass with PET-MAD, 6 runs (130 atoms): 5,224 to 5,422 s each on 4 vCPUs (AMD EPYC).", "r²SCAN relaxation of the glass in the DFT code, 6 runs (130 atoms): 311 to 1,021 s each on 16 vCPUs (AMD EPYC, Intel Xeon).", "levels of the glass in the DFT code, once with HSE06 and twice with dielectric-dependent PBE0, 6 runs (130 atoms): 217 to 581 s each on 16 vCPUs (AMD EPYC, Intel Xeon).", "melt and quench of the insulator on the channel with PET-MAD, 10 runs (319 atoms): 1,572 to 3,678 s each on 16 vCPUs (AMD EPYC).", "r²SCAN relaxation of the stack in the DFT code, 10 runs (409 atoms): 523 to 881 s each on 16 vCPUs (AMD EPYC, Intel Xeon)."]}